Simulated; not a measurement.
{"formula": "Hf4NSe5", "space_group": "C2/m", "property": "electric field gradients and quadrupole couplings", "method": {"name": "r²SCAN", "program": "dft", "known_error": "In our tests on 74 crystals, 83 quadrupole couplings of various elements lay typically 10% from the measured ones, and within 25% four times in five, though small ones can be far off."}, "notes": ["The gradients are for atoms at rest. Vzz is the tensor's principal value of largest size. A coupling is the size of eQVzz/h, for the isotope's tabulated quadrupole moment Q (Stone, IAEA, INDC(NDS)-0833, 2021). A site's number counts its element's sites in the structure's order.", "Spin–orbit coupling is left out, which can move the gradients at and beside Hf. In our tests it moved some heavy elements' by next to nothing, and Bi's in Bi₂Se₃ by over half."], "structure": {"cell": {"a": 16.106, "b": 3.576, "c": 7.326, "beta": 102.66}, "sites": [["Hf", "4i", 0.1426, 0, 0.0708], ["Hf", "4i", 0.5007, 0, 0.7843], ["N", "2a", 0, 0, 0], ["Se", "2c", 0, 0, 0.5], ["Se", "4i", 0.3301, 0, 0.178], ["Se", "4i", 0.3353, 0, 0.6625]], "relaxed_in": "r²SCAN", "starting_structure": "a guess, made by putting other elements into a known structure and scaling its cell"}, "values": {"sites": {"Hf1": {"Vzz_1e21_V_per_m2": 17.9, "asymmetry": 0.27, "isotope": "177Hf", "quadrupole_coupling_size_MHz": 1455, "highest_NQR_line_MHz": 310}, "Hf2": {"Vzz_1e21_V_per_m2": -17.0, "asymmetry": 0.27, "isotope": "177Hf", "quadrupole_coupling_size_MHz": 1389, "highest_NQR_line_MHz": 296}, "N": {"Vzz_1e21_V_per_m2": -1.81, "asymmetry": 0.37, "Vzz_axis": "towards a neighbouring Hf", "isotope": "14N", "quadrupole_coupling_size_MHz": 0.894, "highest_NQR_line_MHz": 0.752}, "Se1": {"Vzz_1e21_V_per_m2": -19.0, "asymmetry": 0.51}, "Se2": {"Vzz_1e21_V_per_m2": 7.4, "asymmetry": 0.15}, "Se3": {"Vzz_1e21_V_per_m2": 3.16, "asymmetry": 0.08}}}, "ground_state": {"method": "r²SCAN", "program": "dft", "energy_above_hull_meV_per_atom": 106, "magnetic_order": "none"}, "notes_on_the_results": {"notes": ["By Löwdin's projections, N's p orbital along the axis of Vzz holds 1.43 electrons, and the two across it 1.38 each on average. These counts move charge from anions to cations, so they compare only between sites with like neighbours, and to about 0.03 electron. In our tests an imbalance of under 0.2 electron followed the gradient poorly.", "At Hf1, Hf2, Se1, Se2 and Se3, a coarser mesh of k-points may change the gradient by up to a quarter, or by 0.04 × 10²¹ V/m² where it is small."]}, "run_times": {"this_property": ["r²SCAN single point with electric field gradients, 2 runs (10 atoms): 24 s (972 k-points) and 62 s (2,250 k-points) on 16 vCPUs (Intel Xeon).", "r²SCAN single point (10 atoms, 450 k-points): 25 s on 16 vCPUs (Intel Xeon).", "Together these used 30 vCPU-minutes."]}}